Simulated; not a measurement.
{"material": "amorphous SiO₂/largely crystalline HfO₂ with an oxide layer of 75% Ge and 25% Dy", "family": "dipole layers between amorphous silica and largely crystalline hafnia", "design": {"dopant": "Dy", "codopant": "Ge", "share": 75}, "added_cations_1e14_per_cm2": {"Dy": 1.81, "Ge": 5.44}, "method": "Learned potentials made this structure. NEP89 quenched the two films, and PET-MAD relaxed them, and then, with every mass set to 25 u, melted the middle of the stack at 5000 K, held it at 3200 K for 4.5 ps, cooled it to 1400 K in 9 ps and then to 100 K, and relaxed it. r²SCAN in our DFT code at 500 eV (PAW, Γ point, dipole correction) then relaxed it for up to 12 steps, towards 0.12 eV/Å. Atoms tagged 0 stayed where the potentials put them, and those tagged 2 moved as one body. The undoped stacks' and crystalline oxides' values were calculated beforehand in our DFT code, with the same PAW files. A threshold shift is the vacuum step of a blank, which is the same stack with a layer of HfO₂, less this stack's. The learned potential is poor for open 4f shells, so it melted Y in place of Dy, and only the DFT relaxation tells the two apart. There Dy is trivalent, with its 4f electrons held in the core, so their levels are left out of the gap.", "check_against_measurements": "This method missed its check: for six elements, differences between mean shifts were 0.32 V off, where 0.25 was allowed and predicting no change gives 0.44. That supports a large change's direction, and not its size. The other quantities are unchecked. Measured with Dy alone, in other stacks: about −0.25 V from a 1 nm cap, of which an unknown share reached the interface (Van Elshocht et al., Journal of Vacuum Science and Technology B 27, 209, 2009). No measured shift was compared for Ge.", "limits": "There is no silicon channel, gate metal or fixed charge, and the layer was put at the interface by hand. The potentials have no explicit long-range electrostatics. PET-MAD's energies favour large dipoles more than r²SCAN's do, so it probably exaggerates differences between layers. The slab's free faces can set its gap. The melt's height is fixed by an assumed volume for each oxide, which the added thickness mostly repeats.", "note": "This is one small glass. Its step scatters from glass to glass by 0.6 to 1.2 V, depending on the layer, so only the mean of many is a prediction. A state's shares are as our DFT code divides it among the atoms, and another division would give other shares.", "caution": "Some of these results are doubtful; see the notes after them.", "zero_of_the_shifts": "The blank only adds HfO₂ to HfO₂, which should shift nothing, yet its vacuum step lies 0.26 ± 0.05 V from that of the stack with no layer, for an unknown cause. So the zero of these shifts is unsure by about that much, and those from the blank were mostly more negative than the measured ones. This layer's mean shift is negative from the blank and positive from the stack with no layer, so the calculation doesn't show which way it moves a threshold.", "threshold_shift_of_all_cells_V": {"mean": -0.14, "standard_error": 0.072, "cells": 127, "mean_from_the_stack_with_no_layer": 0.128}, "r2SCAN": {"vacuum_step_hafnia_less_silica_eV": -1.476, "slab_gap_eV": 4.059, "highest_filled_state_shares": {"O": 0.95, "Si": 0.01, "Hf": 0.01, "Dy": 0.01, "Ge": 0.02}, "lowest_empty_state_shares": {"O": 0.58, "Si": 0.03, "Hf": 0.09, "Dy": 0.02, "Ge": 0.28}, "threshold_shift_V": -0.143, "largest_force_left_eV_per_angstrom": 0.096, "dopants": {"Dy": {"effective_coordination_number": 4.39, "oxygen_bond_angstrom": 2.244, "share_of_its_oxygens_on_Si": 0.6, "share_of_its_oxygens_on_Hf": 0.3}, "Ge": {"effective_coordination_number": 4.05, "oxygen_bond_angstrom": 1.771, "share_of_its_oxygens_on_Si": 0.43, "share_of_its_oxygens_on_Hf": 0.33}}, "Si_O_Si_bridges": 39, "oxygens_on_one_Si": 18, "O_O_bonds": 0}, "structure_from_the_learned_potentials": {"cell_angstrom": [10.5, 10.5, 30.0], "elements": "O O O O O O Si Si O Si Si O Si Si O O O Si O O O O O Si O Si O O O O O O Si O O Si Si Si O Si O O O O Si O O O Si O O Si Si Si O Si O O O Si O Si O O O Si O O O Si O O O Hf O Hf O O Hf O O O O O Hf Hf O O O O O O Hf O Hf O O O O Hf O O O O O O Hf Hf Hf Hf O O Hf O O O Hf Hf O O O Hf O O O Hf Hf Hf O Hf O O O Hf Hf O O Hf O O O O O Hf O Dy O Ge O O O O O Ge O Ge O O O O O Dy Ge O Ge O Ge", "tags": "01001011010111000000111110000110010111011001010100001110001000111111111121122112221212221211211211112221111212112222212221212222212112111211211111111111111111111111111", "positions_angstrom": [[6.141, 8.973, 7.775], [1.617, 8.221, 18.69], [9.391, 1.949, 9.535], [10.166, 5.298, 6.729], [1.178, 7.661, 10.259], [6.963, 2.756, 8.887], [8.344, 3.2, 9.658], [1.804, 9.553, 12.831], [1.742, 6.793, 5.957], [4.273, 8.615, 10.924], [8.683, 5.002, 7.335], [8.816, 0.655, 11.607], [8.8, 2.17, 12.299], [1.622, 7.026, 17.518], [5.403, 3.307, 6.929], [3.148, 7.397, 8.133], [1.824, 9.548, 8.458], [3.17, 6.574, 6.729], [3.683, 3.306, 8.907], [4.172, 9.455, 9.524], [5.805, 8.724, 11.488], [1.356, 1.938, 15.684], [8.321, 7.865, 12.127], [2.847, 3.838, 10.191], [4.076, 7.032, 10.578], [0.199, 6.823, 6.479], [8.494, 9.266, 7.051], [4.538, 7.1, 6.0], [6.724, 8.22, 5.479], [1.999, 2.561, 10.686], [5.229, 0.03, 18.71], [7.877, 6.436, 7.113], [0.592, 8.653, 9.045], [1.752, 5.07, 10.132], [10.077, 9.801, 9.528], [9.022, 0.429, 10.016], [1.311, 6.27, 11.165], [6.743, 7.505, 12.058], [7.638, 0.006, 9.289], [9.769, 7.456, 12.862], [4.743, 4.566, 13.725], [3.407, 5.007, 6.98], [8.854, 4.558, 8.908], [2.318, 5.966, 12.523], [5.357, 8.448, 6.418], [10.368, 6.242, 11.917], [4.016, 9.436, 6.76], [1.508, 0.544, 12.285], [8.147, 7.855, 6.269], [7.968, 3.675, 6.649], [6.979, 1.038, 6.942], [7.304, 10.127, 7.762], [1.419, 2.146, 12.156], [5.038, 5.739, 10.389], [9.472, 7.036, 14.372], [4.506, 4.257, 7.896], [0.11, 7.644, 7.881], [5.345, 5.358, 8.809], [6.124, 7.226, 13.545], [3.329, 9.028, 8.208], [9.567, 7.525, 5.501], [6.842, 2.643, 7.277], [8.146, 3.291, 11.257], [6.182, 0.958, 16.22], [3.109, 9.01, 11.997], [8.549, 2.943, 17.064], [4.141, 4.494, 11.027], [2.26, 9.762, 14.386], [6.421, 6.147, 11.153], [2.542, 3.042, 15.923], [0.448, 8.648, 12.779], [2.512, 2.945, 13.076], [10.354, 3.612, 24.519], [3.37, 9.439, 19.21], [5.108, 5.205, 18.88], [10.352, 10.302, 22.993], [5.103, 9.184, 22.706], [6.798, 5.344, 20.844], [5.064, 6.635, 20.365], [5.102, 6.462, 22.507], [5.103, 3.932, 22.697], [6.85, 3.613, 24.516], [3.369, 2.424, 20.471], [8.602, 9.187, 22.7], [5.124, 1.345, 20.389], [6.852, 5.051, 22.987], [10.355, 6.418, 24.458], [10.35, 1.169, 24.47], [8.459, 2.762, 18.726], [1.601, 9.182, 22.702], [10.32, 5.465, 20.68], [0.384, 2.05, 18.428], [1.602, 7.71, 24.09], [3.78, 10.374, 20.899], [3.371, 4.019, 19.109], [8.603, 3.937, 22.704], [10.207, 0.207, 20.838], [8.839, 8.14, 18.865], [7.064, 7.967, 17.062], [7.074, 9.198, 18.837], [5.11, 1.211, 22.509], [8.602, 6.464, 22.504], [3.349, 8.858, 24.521], [6.85, 0.047, 20.814], [3.378, 7.858, 20.554], [4.935, 2.518, 18.477], [6.774, 4.092, 19.114], [1.602, 2.463, 24.095], [8.681, 6.784, 20.375], [5.102, 7.711, 24.093], [2.303, 5.927, 18.536], [8.408, 5.37, 18.886], [10.354, 5.049, 22.987], [3.353, 6.416, 24.462], [1.607, 6.459, 22.504], [10.351, 8.859, 24.517], [3.352, 10.296, 22.992], [10.407, 9.505, 19.145], [6.852, 6.419, 24.461], [6.853, 8.86, 24.519], [8.603, 1.217, 22.509], [1.332, 1.818, 20.438], [1.604, 3.93, 22.7], [1.504, 3.811, 19.815], [3.354, 3.61, 24.518], [3.353, 5.048, 22.988], [8.602, 7.714, 24.089], [5.104, 2.465, 24.091], [3.355, 1.168, 24.462], [8.476, 1.397, 20.406], [1.598, 1.21, 22.512], [6.758, 7.847, 20.292], [5.102, 6.122, 16.012], [6.853, 10.302, 22.994], [10.175, 4.044, 19.079], [1.752, 0.107, 19.427], [3.401, 5.335, 20.87], [8.603, 2.464, 24.096], [4.765, 7.938, 18.39], [9.978, 2.776, 20.725], [6.857, 1.17, 24.47], [2.536, 3.458, 17.452], [0.148, 6.581, 17.208], [1.656, 6.736, 20.429], [10.394, 2.59, 12.472], [6.328, 2.719, 14.88], [9.088, 1.634, 16.318], [2.951, 4.614, 13.459], [7.288, 4.919, 14.777], [4.772, 8.846, 15.552], [7.884, 2.162, 13.592], [0.015, 7.946, 20.639], [9.643, 4.134, 16.946], [4.768, 1.218, 17.137], [4.037, 2.321, 15.739], [5.372, 7.684, 16.725], [3.298, 10.458, 17.105], [6.727, 2.65, 20.522], [2.376, 4.47, 15.114], [2.484, 7.674, 16.314], [8.541, 0.088, 18.84], [8.809, 6.221, 16.195], [0.254, 1.225, 16.86], [7.045, 3.52, 16.92], [3.089, 9.247, 15.782], [0.295, 10.031, 17.157], [5.841, 5.776, 14.442]]}, "structure_after_r2SCAN": {"cell_angstrom": [10.5, 10.5, 30.0], "elements": "O O O O O O Si Si O Si Si O Si Si O O O Si O O O O O Si O Si O O O O O O Si O O Si Si Si O Si O O O O Si O O O Si O O Si Si Si O Si O O O Si O Si O O O Si O O O Si O O O Hf O Hf O O Hf O O O O O Hf Hf O O O O O O Hf O Hf O O O O Hf O O O O O O Hf Hf Hf Hf O O Hf O O O Hf Hf O O O Hf O O O Hf Hf Hf O Hf O O O Hf Hf O O Hf O O O O O Hf O Dy O Ge O O O O O Ge O Ge O O O O O Dy Ge O Ge O Ge", "tags": "01001011010111000000111110000110010111011001010100001110001000111111111121122112221212221211211211112221111212112222212221212222212112111211211111111111111111111111111", "positions_angstrom": [[6.141, 8.973, 7.775], [1.612, 8.493, 18.615], [9.391, 1.949, 9.535], [10.166, 5.298, 6.729], [1.206, 7.695, 10.247], [6.963, 2.756, 8.887], [8.345, 3.2, 9.653], [1.814, 9.629, 12.776], [1.742, 6.793, 5.957], [4.29, 8.638, 10.921], [8.683, 5.002, 7.335], [8.825, 0.673, 11.607], [8.806, 2.193, 12.295], [1.615, 7.294, 17.453], [5.403, 3.307, 6.929], [3.148, 7.397, 8.133], [1.824, 9.548, 8.458], [3.17, 6.574, 6.729], [3.683, 3.306, 8.907], [4.172, 9.455, 9.524], [5.834, 8.778, 11.427], [1.37, 2.14, 15.632], [8.347, 7.924, 12.042], [2.84, 3.873, 10.168], [4.091, 7.056, 10.582], [0.199, 6.823, 6.479], [8.494, 9.266, 7.051], [4.538, 7.1, 6.0], [6.724, 8.22, 5.479], [1.95, 2.625, 10.646], [5.228, 0.296, 18.65], [7.877, 6.436, 7.113], [0.592, 8.653, 9.045], [1.766, 5.121, 10.095], [10.077, 9.801, 9.528], [9.025, 0.43, 10.017], [1.32, 6.308, 11.136], [6.769, 7.568, 12.005], [7.638, 0.006, 9.289], [9.786, 7.531, 12.795], [4.766, 4.693, 13.688], [3.407, 5.007, 6.98], [8.854, 4.558, 8.908], [2.328, 6.046, 12.475], [5.357, 8.448, 6.418], [10.373, 6.288, 11.88], [4.016, 9.436, 6.76], [1.526, 0.605, 12.197], [8.147, 7.855, 6.269], [7.968, 3.675, 6.649], [6.979, 1.038, 6.942], [7.304, 10.127, 7.762], [1.417, 2.206, 12.125], [5.045, 5.761, 10.387], [9.482, 7.161, 14.31], [4.506, 4.257, 7.896], [0.11, 7.644, 7.881], [5.345, 5.358, 8.809], [6.144, 7.358, 13.5], [3.329, 9.028, 8.208], [9.567, 7.525, 5.501], [6.842, 2.643, 7.277], [8.148, 3.302, 11.247], [6.21, 1.187, 16.202], [3.138, 9.054, 11.995], [8.552, 3.216, 17.003], [4.131, 4.522, 11.026], [2.237, 9.916, 14.325], [6.427, 6.183, 11.146], [2.548, 3.247, 15.88], [0.469, 8.713, 12.71], [2.526, 3.023, 13.02], [10.355, 3.938, 24.443], [3.366, 9.719, 19.142], [5.108, 5.479, 18.822], [10.354, 10.628, 22.918], [5.104, 9.51, 22.631], [6.812, 5.653, 20.766], [5.059, 6.929, 20.286], [5.103, 6.788, 22.432], [5.104, 4.258, 22.622], [6.852, 3.939, 24.441], [3.371, 2.713, 20.4], [8.604, 9.514, 22.625], [5.125, 1.634, 20.318], [6.854, 5.377, 22.912], [10.356, 6.744, 24.383], [10.352, 1.495, 24.395], [8.464, 3.054, 18.664], [1.603, 9.508, 22.626], [10.32, 5.765, 20.598], [0.381, 2.308, 18.368], [1.603, 8.036, 24.015], [3.782, 10.672, 20.824], [3.366, 4.298, 19.034], [8.605, 4.263, 22.629], [10.212, 0.512, 20.768], [8.836, 8.429, 18.796], [7.075, 8.22, 16.984], [7.088, 9.484, 18.74], [5.111, 1.537, 22.434], [8.604, 6.791, 22.429], [3.351, 9.184, 24.445], [6.855, 0.354, 20.746], [3.378, 8.152, 20.482], [4.932, 2.783, 18.408], [6.781, 4.382, 19.041], [1.604, 2.789, 24.02], [8.668, 7.078, 20.295], [5.103, 8.038, 24.018], [2.281, 6.191, 18.475], [8.404, 5.669, 18.802], [10.356, 5.375, 22.912], [3.354, 6.742, 24.387], [1.608, 6.786, 22.429], [10.352, 9.186, 24.442], [3.354, 10.623, 22.917], [10.405, 9.796, 19.077], [6.853, 6.745, 24.386], [6.854, 9.187, 24.444], [8.605, 1.543, 22.434], [1.336, 2.103, 20.361], [1.606, 4.256, 22.625], [1.509, 4.093, 19.759], [3.355, 3.936, 24.442], [3.355, 5.374, 22.912], [8.603, 8.041, 24.014], [5.105, 2.791, 24.016], [3.356, 1.494, 24.386], [8.48, 1.697, 20.333], [1.6, 1.536, 22.437], [6.745, 8.147, 20.197], [5.149, 6.331, 15.965], [6.854, 10.629, 22.919], [10.195, 4.333, 19.011], [1.754, 0.374, 19.365], [3.398, 5.635, 20.795], [8.604, 2.79, 24.02], [4.756, 8.192, 18.298], [9.98, 3.078, 20.653], [6.858, 1.496, 24.394], [2.516, 3.712, 17.394], [0.136, 6.874, 17.137], [1.65, 7.038, 20.36], [10.394, 2.621, 12.478], [6.349, 2.903, 14.811], [9.093, 1.914, 16.251], [2.984, 4.693, 13.38], [7.311, 5.061, 14.685], [4.785, 9.072, 15.464], [7.888, 2.205, 13.584], [0.016, 8.249, 20.571], [9.651, 4.403, 16.889], [4.78, 1.464, 17.089], [4.043, 2.534, 15.707], [5.386, 7.919, 16.645], [3.312, 10.687, 17.034], [6.727, 2.952, 20.449], [2.382, 4.633, 15.02], [2.517, 7.902, 16.263], [8.542, 0.38, 18.771], [8.793, 6.444, 16.155], [0.242, 1.477, 16.801], [7.047, 3.778, 16.851], [3.106, 9.474, 15.719], [0.28, 10.283, 17.094], [5.858, 5.917, 14.4]]}, "notes_on_the_results": {"known_limit": "Where our DFT code holds a lanthanide's 4f shell in the core, it uses pslibrary's PAW files with an added f projector. That projector was set by agreement with VASP, so a repeat in VASP isn't wholly independent. "}, "run_times": ["melt and quench of 2 cells with the learned potential PET-MAD, 64 runs (167 atoms): 2,056 to 4,812 s each on 4 vCPUs (AMD EPYC, Intel Xeon).", "r²SCAN relaxation in our DFT code, 127 runs (167 atoms): 103 to 2,742 s each on 16 vCPUs (AMD EPYC, Intel Xeon).", "HSE06 single point in our DFT code, 4 runs (167 atoms): 572 to 2,752 s each on 16 vCPUs (AMD EPYC, Intel Xeon)."]}